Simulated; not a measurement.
{"series": "Ions by the loss of OH from As(OH)ₙ, in the gas", "what_changes": "the number of OH ligands, n", "about": "These values are gathered from the members' own records, and the series may have further members that aren't given here. A pair of members is compared in the methods that have both. The methods disagree on it if two put it in opposite orders, each by more than any stated margin, and it's otherwise too close to tell if one is within that margin. Signs are counted likewise. A percentage is null where the mean size is within the margin. Agreement between methods doesn't show that they're right.", "quantities": [{"quantity": "the threshold at 0 K of dissociative attachment, with the electron on what is lost, in eV", "methods_and_checks": ["A threshold is the least energy that an electron has to bring for the parts at rest, with no barrier or resonance calculated, and a negative one means that the step gives out energy. Single points in PySCF, in a triple-zeta basis with diffuse functions (quadruple zeta for CCSD(T)), on ωB97X-D3(BJ) structures, with a shared spin–orbit shift and, unless the value is vertical, zero-point energy. A member may never have been made. Each ion has the lowest form that any start reached. Other isomers weren't searched for, and may lie lower. Thresholds of attachment aren't checked against measurements."], "members": [{"member": "e⁻ + As(OH) → As + OH⁻", "ωB97M-V": 1.53, "PBE0-D3(BJ)": 1.62, "r²SCAN-D4": 1.63, "B2GP-PLYP-D3(BJ)": 1.46, "CCSD(T)": 1.34}, {"member": "e⁻ + As(OH)2 → As(OH) + OH⁻", "ωB97M-V": 1.83, "PBE0-D3(BJ)": 1.88, "r²SCAN-D4": 1.87, "B2GP-PLYP-D3(BJ)": 1.76, "CCSD(T)": 1.74}, {"member": "e⁻ + As(OH)3 → As(OH)2 + OH⁻", "ωB97M-V": 2.19, "PBE0-D3(BJ)": 2.2, "r²SCAN-D4": 2.17, "B2GP-PLYP-D3(BJ)": 2.13, "CCSD(T)": 2.19}], "agreement": {"margin": 0.05, "all methods": {"on_each_member's_sign": {"agree": 3, "disagree": 0}, "on_each_pair's_order": {"agree": 3, "disagree": 0}}, "PBE0-D3(BJ) against ωB97M-V": {"on_each_member's_sign": {"agree": 3, "disagree": 0}, "on_each_pair's_order": {"agree": 3, "disagree": 0}, "mean_difference": 0.05, "mean_absolute_difference_as_percent_of_the_mean_size": 2.7, "mean_absolute_difference_in_changes_between_members_as_percent_of_their_mean_size": 12.1}, "r²SCAN-D4 against ωB97M-V": {"on_each_member's_sign": {"agree": 3, "disagree": 0}, "on_each_pair's_order": {"agree": 3, "disagree": 0}, "mean_difference": 0.04, "mean_absolute_difference_as_percent_of_the_mean_size": 2.9, "mean_absolute_difference_in_changes_between_members_as_percent_of_their_mean_size": 18.2}, "B2GP-PLYP-D3(BJ) against ωB97M-V": {"on_each_member's_sign": {"agree": 3, "disagree": 0}, "on_each_pair's_order": {"agree": 3, "disagree": 0}, "mean_difference": -0.0667, "mean_absolute_difference_as_percent_of_the_mean_size": 3.6, "mean_absolute_difference_in_changes_between_members_as_percent_of_their_mean_size": 1.5}, "CCSD(T) against ωB97M-V": {"on_each_member's_sign": {"agree": 3, "disagree": 0}, "on_each_pair's_order": {"agree": 3, "disagree": 0}, "mean_difference": -0.0933, "mean_absolute_difference_as_percent_of_the_mean_size": 5.0, "mean_absolute_difference_in_changes_between_members_as_percent_of_their_mean_size": 28.8}}}, {"quantity": "the threshold at 0 K of dissociative ionisation, in eV", "methods_and_checks": ["A threshold is the least energy that an electron has to bring for the parts at rest, with no barrier or resonance calculated, and a negative one means that the step gives out energy. Single points in PySCF, in a triple-zeta basis with diffuse functions (quadruple zeta for CCSD(T)), on ωB97X-D3(BJ) structures, with a shared spin–orbit shift and, unless the value is vertical, zero-point energy. A member may never have been made. Each ion has the lowest form that any start reached. Other isomers weren't searched for, and may lie lower. The check that follows covers only the members that are marked as within it. On 16 measured thresholds of dissociative ionisation (of halomethanes, three hydrides and three carbonyls), ωB97M-V is off by a mean of 0.25 eV (2.1%), which passes the limit of 3% that was set beforehand, as do its trends."], "members": [{"member": "e⁻ + As(OH) → As⁺ + OH + 2 e⁻", "note": "One determinant may give only part of the spin–orbit lowering of the free As⁺, so thresholds that produce it may be too high.", "ωB97M-V": 12.84, "PBE0-D3(BJ)": 13.02, "r²SCAN-D4": 13.22, "B2GP-PLYP-D3(BJ)": 12.88, "CCSD(T)": 12.92}, {"member": "e⁻ + As(OH)2 → As(OH)⁺ + OH + 2 e⁻", "ωB97M-V": 11.86, "PBE0-D3(BJ)": 11.94, "r²SCAN-D4": 12.01, "B2GP-PLYP-D3(BJ)": 11.87, "CCSD(T)": 11.93}, {"member": "e⁻ + As(OH)3 → As(OH)2⁺ + OH + 2 e⁻", "ωB97M-V": 11.35, "PBE0-D3(BJ)": 11.34, "r²SCAN-D4": 11.34, "B2GP-PLYP-D3(BJ)": 11.34, "CCSD(T)": 11.45}], "agreement": {"margin": 0.05, "all methods": {"on_each_member's_sign": {"agree": 3, "disagree": 0}, "on_each_pair's_order": {"agree": 3, "disagree": 0}}, "PBE0-D3(BJ) against ωB97M-V": {"on_each_member's_sign": {"agree": 3, "disagree": 0}, "on_each_pair's_order": {"agree": 3, "disagree": 0}, "mean_difference": 0.0833, "mean_absolute_difference_as_percent_of_the_mean_size": 0.7, "mean_absolute_difference_in_changes_between_members_as_percent_of_their_mean_size": 12.8}, "r²SCAN-D4 against ωB97M-V": {"on_each_member's_sign": {"agree": 3, "disagree": 0}, "on_each_pair's_order": {"agree": 3, "disagree": 0}, "mean_difference": 0.173, "mean_absolute_difference_as_percent_of_the_mean_size": 1.5, "mean_absolute_difference_in_changes_between_members_as_percent_of_their_mean_size": 26.2}, "B2GP-PLYP-D3(BJ) against ωB97M-V": {"on_each_member's_sign": {"agree": 3, "disagree": 0}, "on_each_pair's_order": {"agree": 3, "disagree": 0}, "mean_difference": 0.0133, "mean_absolute_difference_as_percent_of_the_mean_size": 0.2, "mean_absolute_difference_in_changes_between_members_as_percent_of_their_mean_size": 3.4}, "CCSD(T) against ωB97M-V": {"on_each_member's_sign": {"agree": 3, "disagree": 0}, "on_each_pair's_order": {"agree": 3, "disagree": 0}, "mean_difference": 0.0833, "mean_absolute_difference_as_percent_of_the_mean_size": 0.7, "mean_absolute_difference_in_changes_between_members_as_percent_of_their_mean_size": 2.0}}}, {"quantity": "the threshold at 0 K of dissociative attachment, with the electron on what remains, in eV", "methods_and_checks": ["A threshold is the least energy that an electron has to bring for the parts at rest, with no barrier or resonance calculated, and a negative one means that the step gives out energy. Single points in PySCF, in a triple-zeta basis with diffuse functions (quadruple zeta for CCSD(T)), on ωB97X-D3(BJ) structures, with a shared spin–orbit shift and, unless the value is vertical, zero-point energy. A member may never have been made. Each ion has the lowest form that any start reached. Other isomers weren't searched for, and may lie lower. Thresholds of attachment aren't checked against measurements."], "members": [{"member": "e⁻ + As(OH) → As⁻ + OH", "ωB97M-V": 2.44, "PBE0-D3(BJ)": 2.41, "r²SCAN-D4": 2.4, "B2GP-PLYP-D3(BJ)": 2.48, "CCSD(T)": 2.41}, {"member": "e⁻ + As(OH)2 → As(OH)⁻ + OH", "ωB97M-V": 2.74, "PBE0-D3(BJ)": 2.71, "r²SCAN-D4": 2.72, "B2GP-PLYP-D3(BJ)": 2.78, "CCSD(T)": 2.73}, {"member": "e⁻ + As(OH)3 → As(OH)2⁻ + OH", "ωB97M-V": 3.11, "PBE0-D3(BJ)": 3.08, "r²SCAN-D4": 3.1, "B2GP-PLYP-D3(BJ)": 3.15, "CCSD(T)": 3.15}], "agreement": {"margin": 0.05, "all methods": {"on_each_member's_sign": {"agree": 3, "disagree": 0}, "on_each_pair's_order": {"agree": 3, "disagree": 0}}, "PBE0-D3(BJ) against ωB97M-V": {"on_each_member's_sign": {"agree": 3, "disagree": 0}, "on_each_pair's_order": {"agree": 3, "disagree": 0}, "mean_difference": -0.03, "mean_absolute_difference_as_percent_of_the_mean_size": 1.1, "mean_absolute_difference_in_changes_between_members_as_percent_of_their_mean_size": 0.0}, "r²SCAN-D4 against ωB97M-V": {"on_each_member's_sign": {"agree": 3, "disagree": 0}, "on_each_pair's_order": {"agree": 3, "disagree": 0}, "mean_difference": -0.0233, "mean_absolute_difference_as_percent_of_the_mean_size": 0.8, "mean_absolute_difference_in_changes_between_members_as_percent_of_their_mean_size": 4.5}, "B2GP-PLYP-D3(BJ) against ωB97M-V": {"on_each_member's_sign": {"agree": 3, "disagree": 0}, "on_each_pair's_order": {"agree": 3, "disagree": 0}, "mean_difference": 0.04, "mean_absolute_difference_as_percent_of_the_mean_size": 1.4, "mean_absolute_difference_in_changes_between_members_as_percent_of_their_mean_size": 0.0}, "CCSD(T) against ωB97M-V": {"on_each_member's_sign": {"agree": 3, "disagree": 0}, "on_each_pair's_order": {"agree": 3, "disagree": 0}, "mean_difference": 0.0, "mean_absolute_difference_as_percent_of_the_mean_size": 1.0, "mean_absolute_difference_in_changes_between_members_as_percent_of_their_mean_size": 10.4}}}]}